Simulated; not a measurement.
{"formula": "GeO2", "space_group": "Cc", "property": "spin–orbit splittings at the band edges", "method": {"name": "r²SCAN with spin–orbit coupling", "program": "dft", "known_error": "In our tests on 11 semiconductors with no atom heavier than tellurium, r²SCAN's split-off energies were typically 5% under the measured ones (in Carrier and Wei, arXiv:cond-mat/0403409), while its gaps are usually too narrow, and its spin splittings have had only one test against measurement (Sakano et al., arXiv:1205.3005)."}, "notes": ["The bands, and so the gap, were made self-consistent with spin–orbit coupling, with no atom moved.", "Coordinates of k are in the reciprocal axes of the conventional cell.", "The remaining notes are on the crystal's structure and ground state.", "The gap in r²SCAN is typically 20 to 30% too narrow, by our tests."], "values": {"r²SCAN_gap_without_the_coupling_eV": 4.31, "r²SCAN_gap_with_the_coupling_eV": 4.3, "valence_top_at": "near k = (0.46, 0.04, 0.04)", "conduction_bottom_at": "Γ", "valence_spin_splitting_meV": 3, "conduction_spin_splitting_meV": 0, "conduction_spin_splitting_coefficient_α_eV_Å": "under 0.05"}, "measured": ["Measured on GeO2 (rutile, P42/mnm): band gap 4.68 eV (10 K, optical absorption).", "Measured on GeO2 (rutile, P42/mnm): band gap 4.6 eV (single crystal, spectroscopic ellipsometry)."], "structure": {"cell": {"a": 5.12, "b": 8.881, "c": 8.526, "beta": 91.7}, "sites": [["Ge", "4a", 0, 0.1197, 0], ["Ge", "4a", 0.0051, 0.2192, 0.627], ["O", "4a", 0.3322, 0.1265, 0.0503], ["O", "4a", 0.3347, 0.2683, 0.6339], ["O", "4a", 0.404, 0.3148, 0.3158], ["O", "4a", 0.4158, 0.43, 0.0037]], "relaxed_in": "r²SCAN", "starting_structure": "a calculated one from the Alexandria database"}, "ground_state": {"method": "r²SCAN", "program": "dft", "energy_above_hull_meV_per_atom": 90, "magnetic_order": "none"}, "notes_on_the_results": {"notes": ["Without the coupling, neither edge is a threefold level that lies clear of the other bands, so no split-off energy is given.", "Spins at the valence edge: the band's two branches lie 3.1 meV apart. The edge is a valley away from the k-points at which time reversal makes them meet, so it has no linear coefficient.", "Spins at the conduction edge: the band's two branches lie within 1 meV of each other. Near Γ they have no splitting that is linear in k, or one with a coefficient under 0.05 eV Å.", "The remaining notes are on the crystal's structure and ground state.", "The crystal lies 90 meV per atom above another structure of this formula, one from the Materials Project in space group P4_2/mnm."]}, "run_times": {"this_property": ["r²SCAN+SOC single point with band energies (12 atoms, 48 k-points, with a search for the band edges over many further k-points): 25 s on 16 vCPUs (AMD EPYC)."]}}